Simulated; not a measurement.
{"formula": "Na2BaMnI6", "space_group": "R3", "property": "effective masses", "method": {"name": "r²SCAN+U+rVV10 without spin–orbit coupling or phonons, as the bare bands' conductivity masses, averaged over each edge's carriers at 300 K", "program": "The DFT code and BoltzTraP2 26.3.1"}, "notes": ["A carrier's mass is the harmonic mean over directions.", "The distance to the next band is the least at one k-point, among the states within 0.1 eV of the edge.", "Spin–orbit coupling on its heavy atoms can change the masses markedly.", "Spin–orbit coupling splits a degenerate valence top, and can make the holes' density-of-states mass lighter.", "The moments are held in their order, which a real crystal may have lost at 300 K. Another order, even of nearly the same energy, can halve or double a heavy mass.", "These masses can depend strongly on the U, and with the same U two codes differed by a quarter in one of our tests. Real carriers in such a crystal may hop as small polarons, which are left out.", "The remaining notes are on the crystal's structure and ground state.", "In our tests on five chlorides and bromides, the gap in r²SCAN with a U was up to 1.5 eV too narrow.", "With spin–orbit coupling a gap in r²SCAN+U+rVV10 is usually too narrow, so it needn't be nearer the real one than the gap without.", "r²SCAN+U+rVV10 can choose the wrong magnetic order, or give one to a crystal that really has none."], "caution": "Some of these results are doubtful; see the notes after them.", "structure": {"cell": {"a": 7.902, "c": 21.711}, "sites": [["Na", "3a", 0, 0, 0], ["Na", "3a", 0, 0, 0.4892], ["Ba", "3a", 0, 0, 0.1873], ["Mn", "3a", 0, 0, 0.6788], ["I", "9b", 0.0079, 0.3174, 0.7513], ["I", "9b", 0.0275, 0.7214, 0.5944]], "relaxed_in": "r²SCAN+U+rVV10 (U = 1.7 eV on Mn)", "starting_structure": "a calculated one from the Alexandria database"}, "values": {"electron_mass_mₑ": 2.6, "electron_masses_by_direction_mₑ": {"in the ab plane": 1.8, "along c": 14}, "electron_density_of_states_mass_mₑ": 4.5, "effective_density_of_conduction_states_at_300_K_per_cm3": 2.4e+20, "distance_to_the_next_conduction_band_of_its_spin_eV": 0.07, "hole_mass_mₑ": 11, "hole_masses_by_direction_mₑ": {"in the ab plane": 8.8, "along c": 30}, "hole_density_of_states_mass_mₑ": 13, "effective_density_of_valence_states_at_300_K_per_cm3": 1.2e+21, "distance_to_the_next_valence_band_of_its_spin_eV": 0.0}, "ground_state": {"method": "r²SCAN+U+rVV10", "program": "dft", "energy_above_hull_meV_per_atom": 75, "magnetic_order": "antiferromagnetic", "kind_of_order_is_decided_in_this_method": false}, "notes_on_the_results": {"notes": ["Two bands of one spin meet at the valence top, to within 5 meV.", "The magnetic cell is twice as large as the crystal's primitive cell. That folds the bands, so the next band can be the same one, brought from another wavevector.", "The remaining notes are on the crystal's structure and ground state.", "The magnetic order is undecided, since the lowest states are too close to rank with confidence. The spins lie 7.9 Å or more apart and hardly couple, so they would be paramagnetic at all but the lowest temperatures.", "The gap depends on the order: in r²SCAN+U+rVV10 and on the same k-points, another state, with a net moment of 5.0 μB per formula unit, has a gap that is 0.06 eV narrower.", "The ground state's band edges weren't searched for again with spin–orbit coupling, so its gap with that may be too wide."], "on_the_method": {"known_error": "We have no test on magnets or on bands as narrow as its holes', whose masses depend strongly on the functional and the U, and whose real carriers often hop as small polarons."}}, "run_times": {"this_property": ["r²SCAN+U+rVV10 single point with band energies, 6 runs (20 atoms, 50 k-points, spin-polarised): from 26 s (bands at 1 k-point) to 15 min (bands at 320 k-points) on 16 vCPUs (Intel Xeon), summing to 29 min.", "BoltzTraP2, band interpolation and Boltzmann transport (20 atoms, 34 bands, 176 irreducible k-points): 6 s on 4 vCPUs (AMD EPYC).", "Together these used 7.8 vCPU-hours."]}}